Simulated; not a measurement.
{"material": "amorphous Ge₄₀Se₄₀Te₂₀", "family": "selector and phase-change alloys", "design": {"base": "Te", "second": "Ge", "second_percent": 40, "third": "Se", "third_percent": 40, "fourth": null, "fourth_percent": 0}, "nominal_atomic_percent": {"Ge": 40.0, "Se": 40.0, "Te": 20.0}, "method": "One cell of this glass, which learned potentials quenched from the melt and DFT then relaxed. One cell's values scatter about the glass's. The melts were cooled under a load, which was chosen to bring six trial glasses near their measured densities. So fast a quench leaves more disorder than a real glass has, and the composition may really crystallise or unmix. VASP then calculated the cells in r²SCAN+rVV10 at one k-point, without spin. A cell counts as relaxed if no force is over 0.15 eV/Å. A learned potential proposes how the ions follow a strain or a field, and directions in which it slides are pinned. That can leave one cell's modulus a fifth too high. The moduli are Voigt's averages, an upper bound. Neighbours are counted within 0.4 Å of the sum of their covalent radii but not across four-membered rings, and their means are over the atoms. The mean bond length averages each kind of bond's median. The formation energy is from the elements' crystals and molecules, whose runs had their own cutoff and k-meshes, with no correction. The electrons' responses are plain r²SCAN's. The spectrum is of independent electrons on a finer mesh, with the empty bands raised by HSE06's shift. Tauc's line is fitted where α is 100,000 to 400,000 per cm. The index is at 1550 nm, from that spectrum alone. The index leaves out the defects' absorption, below the Tauc gap or under 0.25 eV in r²SCAN. A nearly gapless cell's index can be a fifth from the others'.", "check_against_measurements": {"summary": "Against measurements on chalcogenide films and glasses, this method's mean error, and its root-mean-square error in a change, were: density 3% low and 4% (32 cases, and 1 with no value); Young's modulus 14% low and 20% (32 cases); index 7% high and 11% (18 cases); dielectric constant κ 4% high and 24% (8 cases, and 2 with no value); Tauc gap 22% low and 29% (27 cases). Over amorphous materials of all sorts, they were 1% high and 2% for 50 bond lengths, and 1% high and 13% for 53 coordination numbers. Between like materials the Tauc gap did no better than predicting no change. There were too few cases to judge dielectric constant κ. No formation energy or thermal conductivity was compared.", "properties": {"density": {"bar": "met", "least_change_taken_as_resolved": "10%"}, "Young's modulus": {"bar": "missed, with an error in a change of 20%, against a bar of 13% and 44% for predicting no change", "least_change_taken_as_resolved": "22%"}, "refractive index": {"bar": "missed, with an error in a change of 11%, against a bar of 3.5% and 22% for predicting no change", "least_change_taken_as_resolved": "13%"}, "mean bond length": {"bar": "missed, with an error in a change of 2.7% among films, against a bar of 2% and 22% for predicting no change", "least_change_taken_as_resolved": "4%"}, "mean coordination number": {"bar": "missed, with an error in a change of 13% (15% among films), against a bar of 10% and 69% for predicting no change", "least_change_taken_as_resolved": "17%"}}, "failed": {"Tauc gap, between like materials": "an error in a change of 29%, against a bar of 9% and 24% for predicting no change"}}, "atoms_in_the_cell": {"Ge": 40, "Se": 40, "Te": 20}, "density_g_per_cm3": 4.891, "youngs_modulus_gpa": 24.732, "mean_coordination": 2.8, "mean_bond_length_angstrom": 2.489, "formation_energy_ev_per_atom": -0.107, "bulk_modulus_gpa": 20.039, "shear_modulus_gpa": 9.554, "failures": [], "structure_from_the_learned_potential": {"cubic_cell_side_angstrom": 14.322, "positions_angstrom": {"Ge": [[12.847, 13.106, 2.037], [6.917, 9.251, 6.374], [9.016, 12.529, 5.812], [9.209, 3.84, 3.324], [2.394, 10.486, 10.01], [6.31, 13.324, 11.765], [8.576, 13.951, 1.009], [2.565, 6.097, 3.248], [5.372, 5.373, 11.767], [13.189, 8.987, 11.29], [0.513, 7.395, 2.556], [12.73, 4.676, 11.459], [2.222, 14.252, 2.495], [8.907, 6.261, 6.234], [10.624, 2.407, 13.907], [10.066, 2.04, 5.878], [12.709, 9.063, 4.292], [7.441, 2.552, 11.283], [3.329, 3.902, 2.303], [1.885, 4.825, 6.733], [1.33, 0.848, 7.544], [12.595, 5.3, 5.203], [5.609, 11.81, 0.561], [6.268, 10.993, 9.565], [5.829, 8.834, 12.608], [0.206, 2.371, 0.386], [5.233, 6.682, 0.978], [11.84, 13.518, 7.809], [11.552, 7.63, 8.577], [0.937, 6.463, 8.483], [1.061, 2.553, 10.978], [11.839, 6.985, 11.866], [8.365, 5.796, 13.376], [4.293, 3.244, 9.224], [1.925, 8.727, 5.93], [5.884, 11.576, 4.448], [13.537, 10.217, 0.415], [0.846, 13.136, 9.157], [13.495, 13.132, 4.598], [7.168, 0.631, 3.534]], "Se": [[4.535, 9.339, 9.757], [3.899, 7.948, 2.409], [7.703, 2.706, 4.892], [0.9, 9.503, 3.659], [0.526, 12.134, 0.925], [4.421, 12.042, 2.657], [5.764, 3.266, 12.798], [11.427, 3.288, 3.864], [7.343, 6.386, 11.088], [1.523, 11.135, 7.922], [5.587, 4.522, 1.859], [3.251, 1.684, 10.68], [12.842, 13.069, 9.885], [14.213, 7.534, 6.477], [3.308, 6.458, 5.482], [7.371, 11.147, 11.707], [14.271, 2.444, 8.917], [7.935, 11.46, 0.819], [8.225, 0.378, 11.865], [3.982, 5.482, 9.853], [6.73, 6.97, 6.977], [12.67, 9.658, 9.072], [2.164, 3.77, 0.228], [0.406, 8.116, 0.263], [3.987, 6.661, 13.227], [3.617, 3.073, 6.98], [10.04, 7.413, 10.361], [8.073, 10.329, 8.172], [0.858, 4.799, 11.711], [7.221, 7.799, 0.456], [12.615, 10.843, 12.626], [14.267, 1.186, 2.418], [6.513, 13.581, 5.61], [10.447, 8.098, 6.513], [4.785, 10.331, 6.163], [4.221, 10.202, 13.892], [12.587, 6.757, 3.061], [5.051, 13.842, 13.72], [6.603, 2.66, 9.041], [1.974, 12.482, 11.219]], "Te": [[8.478, 3.009, 0.969], [0.505, 3.838, 4.739], [0.166, 0.773, 12.666], [9.943, 3.453, 11.529], [12.532, 4.075, 0.249], [3.738, 1.861, 3.768], [11.566, 10.389, 2.096], [12.067, 11.48, 6.127], [1.772, 12.971, 4.886], [10.588, 7.256, 14.056], [12.846, 5.311, 8.66], [7.902, 9.976, 4.024], [9.846, 14.031, 3.6], [13.129, 0.91, 6.278], [5.338, 13.375, 9.345], [1.428, 8.466, 11.321], [11.115, 14.165, 14.1], [9.403, 14.26, 8.027], [9.603, 4.224, 7.622], [8.739, 6.353, 3.615]]}}, "structure_relaxed_by_dft": {"cubic_cell_side_angstrom": 14.302, "positions_angstrom": {"Ge": [[12.808, 13.098, 2.091], [6.824, 9.114, 6.363], [8.956, 12.375, 5.94], [9.229, 3.723, 3.264], [2.366, 10.492, 10.027], [6.303, 13.29, 11.759], [8.623, 13.903, 1.112], [2.572, 6.083, 3.277], [5.336, 5.347, 11.748], [13.153, 8.97, 11.233], [0.552, 7.409, 2.549], [12.73, 4.63, 11.509], [2.297, 14.193, 2.508], [8.897, 6.212, 6.162], [10.628, 2.426, 13.883], [10.084, 1.974, 5.825], [12.658, 9.041, 4.251], [7.435, 2.522, 11.3], [3.397, 3.92, 2.308], [1.894, 4.818, 6.743], [1.451, 0.9, 7.728], [12.62, 5.323, 5.214], [5.586, 11.833, 0.557], [6.208, 10.943, 9.523], [5.729, 8.817, 12.567], [0.214, 2.431, 0.38], [5.205, 6.747, 0.979], [11.832, 13.535, 7.833], [11.443, 7.622, 8.579], [0.907, 6.526, 8.453], [1.079, 2.641, 10.936], [11.832, 6.966, 11.881], [8.334, 5.926, 13.438], [4.347, 3.258, 9.116], [1.795, 8.721, 5.969], [5.848, 11.485, 4.442], [13.568, 10.222, 0.356], [0.823, 13.184, 9.275], [13.523, 13.199, 4.657], [7.221, 0.462, 3.53]], "Se": [[4.476, 9.3, 9.66], [3.957, 7.97, 2.498], [7.707, 2.604, 4.822], [0.897, 9.526, 3.669], [0.466, 12.217, 0.919], [4.387, 12.061, 2.66], [5.67, 3.208, 12.751], [11.418, 3.102, 3.795], [7.328, 6.359, 11.105], [1.437, 11.198, 7.982], [5.632, 4.582, 1.813], [3.206, 1.634, 10.46], [12.756, 13.091, 9.942], [14.075, 7.408, 6.378], [3.266, 6.553, 5.515], [7.322, 11.096, 11.657], [14.241, 2.506, 8.887], [7.921, 11.48, 0.809], [8.238, 0.344, 11.905], [3.969, 5.474, 9.8], [6.714, 6.829, 6.96], [12.66, 9.612, 8.982], [2.129, 3.893, 0.27], [0.475, 8.132, 0.243], [3.945, 6.675, 13.207], [3.705, 3.132, 6.843], [9.996, 7.504, 10.422], [8.015, 10.223, 8.148], [0.901, 4.877, 11.684], [7.172, 7.903, 0.421], [12.676, 10.877, 12.545], [0.002, 1.146, 2.369], [6.505, 13.478, 5.642], [10.372, 8.105, 6.492], [4.714, 10.249, 6.15], [4.187, 10.212, 13.907], [12.609, 6.71, 3.018], [5.04, 13.864, 13.705], [6.667, 2.665, 9.03], [1.985, 12.438, 11.303]], "Te": [[8.434, 2.999, 0.892], [0.559, 3.881, 4.666], [0.001, 0.916, 12.574], [9.923, 3.483, 11.48], [12.495, 4.125, 0.327], [3.915, 1.805, 3.652], [11.543, 10.407, 2.002], [12.109, 11.488, 6.094], [1.786, 12.91, 4.893], [10.56, 7.358, 14.094], [12.789, 5.351, 8.713], [7.829, 9.823, 4.033], [9.84, 13.819, 3.668], [13.192, 0.981, 6.313], [5.362, 13.368, 9.315], [1.396, 8.426, 11.253], [11.184, 14.081, 14.137], [9.347, 14.141, 8.074], [9.63, 4.176, 7.519], [8.818, 6.266, 3.542]]}}, "run_times": ["melt and quench on a learned NEP in LAMMPS, and an anneal on PET-MAD-S 1.6, 6 runs (100 atoms): 822 to 1,285 s each on 4 vCPUs (AMD EPYC, Intel Xeon).", "r²SCAN+rVV10 relaxation in VASP, 6 runs (100 atoms): 515 to 1,317 s each on 16 vCPUs (AMD EPYC, Intel Xeon).", "r²SCAN response to a field in VASP, 4 runs (100 atoms): 1,186 to 3,446 s each on 16 vCPUs (AMD EPYC, Intel Xeon).", "r²SCAN+rVV10 force constants in VASP, 4 runs (100 atoms): 487 to 572 s each on 16 vCPUs (AMD EPYC, Intel Xeon).", "r²SCAN+rVV10 elastic constants in VASP, 6 runs (100 atoms): 648 to 1,603 s each on 16 vCPUs (AMD EPYC, Intel Xeon).", "HSE06 levels in VASP, 4 runs (100 atoms): 189 to 405 s each on 16 vCPUs (AMD EPYC, Intel Xeon).", "r²SCAN optical spectrum in VASP, 4 runs (100 atoms): 337 to 631 s each on 16 vCPUs (AMD EPYC, Intel Xeon)."]}